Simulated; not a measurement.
{"formula": "CoRh3Pt12", "space_group": "P4/mmm", "property": "orbital make-up of the electronic states", "method": {"name": "r²SCAN, with Löwdin's projections of the states", "program": "our DFT code", "known_error": "In our tests on 61 crystals, our DFT code and VASP agreed within 0.05 eV on a centre and 1 point on a share nine times in ten, but another choice of orbitals often changes a share by 10 to 60% of itself, and typically moves a centre by 0.1 eV, or by 0.3 for an early metal's d and 0.7 for a metal's p."}, "notes": ["Our DFT code projects the states on free atoms' orbitals, made orthogonal by Löwdin's method, and our own script averages over energy, so counts and shares are approximate.", "A shell's centre is the mean energy of the middle 80% of its filled states, over all its element's atoms, and its marks are the means around their 10% and 90% points. Its count includes its share of the bonds, so a formally empty shell has one too.", "Energies are from the Fermi level, and states are counted down to −12 eV. A shell may have gaps between its marks, so its centre is a mean and needn't be a level. Weight in a distant band can pull a mark far out, and the centre too.", "Densities of states are of both spins, and are converged to about 5%, except beside narrow peaks and in dips. Those at the Fermi level are averaged over about 0.1 eV, so beside a steep edge they take in its tail.", "The rest of the states lies in shells that aren't named, such as most elements' outer s, or in no orbital, as between the atoms. Most metals' empty p shells aren't projected on, so their neighbours' counts and shares take in part of that weight.", "These states are calculated without spin–orbit coupling, which would split Pt 5d.", "The remaining notes are on the crystal's structure and ground state.", "r²SCAN puts the magnetic metals Cr, Fe and Co too low in energy beside many of their compounds, so one that has been made can seem unstable, most of all where that element is among its competing phases.", "The magnetic orders were compared without spin–orbit coupling, which is strong on Rh, and can change which is lowest.", "r²SCAN can give a metal moments that are too large, or that the real one lacks, and can choose the wrong order."], "structure": {"cell": {"a": 3.898, "c": 15.627}, "sites": [["Co", "1a", 0, 0, 0], ["Rh", "1b", 0, 0, 0.5], ["Rh", "2g", 0, 0, 0.2504], ["Pt", "1c", 0.5, 0.5, 0], ["Pt", "1d", 0.5, 0.5, 0.5], ["Pt", "2h", 0.5, 0.5, 0.2477], ["Pt", "4i", 0, 0.5, 0.122], ["Pt", "4i", 0, 0.5, 0.3744]], "relaxed_in": "r²SCAN", "starting_structure": "a calculated one from the Alexandria database"}, "values": {"filled_shells": {"Co 3d": {"electrons_per_atom": 7.5, "centre_eV": -2.77, "lower_mark_eV": -5.2, "upper_mark_eV": -0.6}, "Rh 4d": {"electrons_per_atom": 8.2, "centre_eV": -2.61, "lower_mark_eV": -5.8, "upper_mark_eV": -0.4}, "Pt 5d": {"electrons_per_atom": 8.9, "centre_eV": -3.63, "lower_mark_eV": -6.2, "upper_mark_eV": -0.9}}, "states_at_the_fermi_level_per_eV_per_atom": 1.24, "mean_states_per_eV_per_atom_in_ranges_from_the_fermi_level": {"−1.5 to 0 eV": 1.25, "−0.3 to 0 eV": 1.35, "0 to 0.3 eV": 1.21, "0 to 1.5 eV": 0.71}, "shares_at_the_fermi_level_percent": {"Pt 5d": 64, "Rh 4d": 27, "Co 3d": 4, "the rest": 5}, "states_at_the_fermi_level_per_eV_per_atom_of_its_element": {"Co 3d": 0.73, "Rh 4d": 1.78, "Pt 5d": 1.06}}, "ground_state": {"method": "r²SCAN", "program": "our DFT code", "energy_above_hull_meV_per_atom": 12, "magnetic_order": "ferromagnetic"}, "notes_on_the_results": {"notes": ["Within 1.5 eV of the Fermi level the density of states, per eV and atom and averaged over about 0.1 eV, is highest (1.39) at −0.30 eV. Within 1.5 eV of the Fermi level it is lowest (0.29) at the upper end of that range."]}, "run_times": {"this_property": ["Our DFT code, r²SCAN single point with density of states, 2 runs (16 atoms, 1,445-point k-mesh for the density of states, spin-polarised): 50 s (243 k-points) and 4.9 min (784 k-points) on 16 vCPUs."]}}